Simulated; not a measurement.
{"formula": "La4MgZn2Ga", "space_group": "R-3m", "property": "Bader charges", "method": {"name": "r²SCAN, with Bader's analysis of the density", "program": "our DFT code", "known_error": "In our tests on over 100 crystals, our DFT code's and VASP's mean charges of an element differed by 0.01 e in the median, and by about 0.3 e at most, in perchlorates, where our DFT code's match a calculation with all the electrons."}, "notes": ["Sites are numbered by element in the order of the structure's list, and are given only where an element's atoms differ by 0.05 e or more.", "A Bader charge is not an oxidation state: in a salt it's usually smaller, and in an alloy it also counts how the atoms share the space.", "Our own script averages the atoms' charges, and gives any maximum of the density on a bond between two like atoms of a non-metal or metalloid to those atoms.", "Electrons between the atoms, as in an electride, count as an atom's unless the density has a maximum there."], "values": {"mean_charges_e": {"La": 1.03, "Mg": -0.01, "Zn": -1.28, "Ga": -1.56}, "charges_of_unlike_sites_e": {"La1": 1.09, "La2": 0.97}, "mean_basin_volumes_Å3": {"La": 27.1, "Mg": 22.1, "Zn": 30.1, "Ga": 31.5}}, "structure": {"cell": {"a": 5.384, "c": 26.538}, "sites": [["La", "6c", 0, 0, 0.1307], ["La", "6c", 0, 0, 0.3813], ["Mg", "3a", 0, 0, 0], ["Zn", "6c", 0, 0, 0.2602], ["Ga", "3b", 0, 0, 0.5]], "relaxed_in": "r²SCAN", "starting_structure": "a calculated one from the Alexandria database"}, "ground_state": {"method": "r²SCAN", "program": "our DFT code", "energy_above_hull_meV_per_atom": 33, "magnetic_order": "none"}, "run_times": {"this_property": ["Our DFT code, r²SCAN single point with Bader charges (8 atoms, 500 k-points): 27 s on 4 vCPUs (AMD EPYC)."]}}